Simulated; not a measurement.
{"formula": "Sn(SCN)F", "space_group": "Pnma", "property": "large polarons", "method": {"name": "r²SCAN+rVV10, by Fröhlich's model and Feynman's solution of it, from the band masses, the Born charges and the vibrations at Γ, with the response to a field in r²SCAN", "program": "dft", "known_error": "In our tests on six simple semiconductors and halides, the electrons' coupling lay within 20% of the value that follows from measurements in five (listed by Devreese, arXiv:cond-mat/0004497) and was half of it in CuCl (whose measured phonon we took from memory), and holes, edges of d or f bands and compounds of Pb, Bi or Po weren't tested."}, "notes": ["Spin–orbit coupling is left out. Where an edge is made of the levels of Sn, other than s levels, it can change that carrier's mass severalfold, and the other values change with the mass.", "Masses are in electron masses, at the polar phonons' energy from each band edge, and α is the Fröhlich coupling. The model leaves out short-range forces, which can trap a carrier whatever its α.", "Here k is in the reciprocal vectors of the cell that is given.", "The remaining notes are on the crystal's structure and ground state.", "The gap in r²SCAN+rVV10 is typically 20 to 30% too narrow, by our tests."], "caution": "Some of these results are doubtful; see the notes after them.", "values": {"electron_frohlich_coupling": 5.27, "electron_polaron_binding_meV": 152, "electron_polaron_mass_m_e": null, "hole_frohlich_coupling": null, "hole_polaron_binding_meV": null, "hole_polaron_mass_m_e": null, "mean_longitudinal_polar_phonon_meV": 27}, "structure": {"cell": {"a": 7.601, "b": 4.292, "c": 11.903}, "sites": [["Sn", "4c", 0.1329, 0.25, 0.1013], ["C", "4c", 0.4314, 0.25, 0.8929], ["N", "4c", 0.3145, 0.25, 0.9575], ["S", "4c", 0.0862, 0.25, 0.7002], ["F", "4c", 0.4215, 0.25, 0.5272]], "relaxed_in": "r²SCAN+rVV10", "starting_structure": "a calculated one from the Materials Project"}, "ground_state": {"method": "r²SCAN+rVV10", "program": "dft", "energy_above_hull_meV_per_atom": 247, "magnetic_order": "none"}, "notes_on_the_results": {"notes": ["ε∞ is 4.02 and ε₀ is too large to be sure of, and 1/ε∞ − 1/ε₀, as a mean over directions, is 0.208. The longitudinal polar modes that screen most lie between 12 and 45 meV. One mean stands for them only roughly.", "Electrons, at a point near k = (0.44, 0.4, 0.06): the conductivity mass is 0.98, and α uses ⟨√m⟩² = 1.2. Summed over the polar modes, α is 5.27, and with a mean phonon of 27 meV the length √(ħ/2mω) is 11.1 Å. The polaron is bound by 152 meV, and its mass is 11. With the band's anisotropy, the coupling is taken to add to the polaron's mass as α = 6.73 would in a round band. By direction and band, the masses run from about 0.49 to 3.2 or more, so one mass stands for them only roughly. The polaron's mass counts as no value, since at so strong a coupling it rises steeply with any error in α, and the carrier may trap itself.", "Holes, at Γ: the conductivity mass is 1.1, and α uses ⟨√m⟩² = 1.3. Summed over the polar modes, α is 5.50, and with a mean phonon of 27 meV the length √(ħ/2mω) is 10.6 Å. The polaron is bound by 161 meV, and its mass is 13. With the band's anisotropy, the coupling is taken to add to the polaron's mass as α = 6.74 would in a round band. By direction and band, the masses run from about 0.73 to 4.1 or more, so one mass stands for them only roughly. The polaron's binding and mass are unsure, since so strongly coupled a carrier may well trap itself and hop, which a large polaron's model doesn't describe. None of these numbers for the holes counts as a value, since in r²SCAN+rVV10 another valley at a point near k = (0, 0.38, 0), or a flat stretch of the band, lies within 0.05 eV of their edge, and the model leaves that out."]}, "run_times": {"this_property": ["r²SCAN+rVV10 finite-difference Γ-point phonons with their ground state (20 atoms, 30 k-points): 99 s on 16 vCPUs (AMD EPYC).", "r²SCAN DFPT permittivity and Born charges with their ground state (20 atoms, 30 k-points, further k-points of its own for the field's response): 18 s on 16 vCPUs (AMD EPYC).", "r²SCAN+rVV10 single point with band energies, 2 runs (20 atoms, 30 k-points): 12 s (bands at 56 k-points) and 29 s (bands at 393 k-points) on 16 vCPUs (AMD EPYC).", "r²SCAN+rVV10 single point with band energies, 3 runs (20 atoms, 30 k-points): from 12 s to 17 s (both of those: bands at 8 k-points) on 4 vCPUs (AMD EPYC), summing to 43 s.", "Together these used 45 vCPU-minutes."]}}